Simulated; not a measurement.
{"step": "RhCl(CO)2* + Si* → Rh(CO)2* + SiCl*", "face": "Rh(111)", "about": "Part of a network of reactions for the thermal atomic layer deposition of Rh on itself. The slab was cut from the crystal at rev-vdW-DF2's lattice (a = 3.811 Å), and is 6.6 Å thick, with its lowest 50% of atoms held. In rev-vdW-DF2's tests of this slab with Cl, CO and an adatom, a finer k-mesh than the energies' moved an energy of adsorption by up to 0.01 eV (0.6%), a wider cell (where the site was the same) by 0.04 eV (2.1%), and more held layers by 0.06 eV (3.0%), where the percentages are of those energies' mean size. The clean slab has no moment in rev-vdW-DF2, but r²SCAN+rVV10 has a magnetic state that is 3 meV an atom lower, which isn't used.", "method": "Plane-wave PAW DFT in our DFT code. rev-vdW-DF2 made the structures and vibrations, from starts that learned potentials proposed, and r²SCAN+rVV10, optB88-vdW and RPBE are single points on those structures. optB88-vdW is close kin to rev-vdW-DF2, so their agreement shows little, and RPBE has no dispersion, so it binds large fragments too weakly. A star marks what is adsorbed. Each fragment is alone in its cell on a clean face, where a film that grows is crowded and rough. Energies are electronic, with no zero-point energy unless they say so. The slab is Rh64, with its lowest 32 atoms held, in a cell of 1.01 nm² by 25 Å, with a dipole correction. Its k-mesh is 2×2 shifted for structures and 3×3 shifted for energies, which are extrapolated from a Gaussian smearing of 0.2 eV. Each energy had a search for lower electronic states. rev-vdW-DF2's also tested for a magnet, and the other methods have spin only where it found one. Wavenumbers are with the slab held still, so by the reduced mass the stretch of a bond to one of its atoms is too low, by up to about half where that atom is much the lighter. Reactants and products are each at their lowest found, and apart, from runs that aren't among those timed here. For a metal complex that any cycle doses, a whole silane, H2, O2, O3 and N2O, that is only among the forms in which it lands from the gas. Atoms count as bonded within 1.22 times the sum of their covalent radii plus 0.1 Å, and hollows of different stacking aren't told apart.", "search": "The learned potential PET-MAD began 18 scans and 40 guesses with the bonds half made, and refined the lowest, which it also tried at 24 other places. Another learned potential climbed from 32 copies of the lowest tops. DFT tried 4 of the lowest paths, and a lower one may exist. Moves between sites and conformers are taken to be faster than the step. One calculator jumped between all these structures, which is the likely cause of any warning on its trajectory's energy.", "known_errors": ["Against 15 barriers of small molecules on Ru, Rh, Ir and NiAl, derived from measurements (three are those of functionals that match molecular beams, one of them RPBE), the mean absolute error was 0.41 eV (46% of the mean size) in rev-vdW-DF2, 0.50 (55%) in r²SCAN+rVV10, 0.35 (39%) in optB88-vdW and 0.16 (18%) in RPBE. On average rev-vdW-DF2 put the 7 from the gas 0.56 eV (77%) too low, the 5 splittings on the surface 0.29 eV (31%) too low and the 3 recombinations 0.28 eV (22%) too high. In rev-vdW-DF2, 29 differences between them of over 0.2 eV (0.87 on average) were 58% off, and 86% had the right sign. So rev-vdW-DF2 missed our pass mark (0.2 eV and 25%, with differences under 50% off and 85% right in sign). RPBE met it. Trends between faces are barely tested. No measured case had a halogen, a precursor or a large ligand, or was on Mo or a silicide.", "In all 26 whole reactions that were checked against tabulated enthalpies (of metal halides, carbonyls and RuO₄), all four methods put the way from the gaseous precursor to the film too far uphill, by a mean 1.6 to 1.9 eV a molecule (47% to 57% of the mean size). Their spread doesn't show this error, and how it's shared among the steps is unknown.", "A random 162 steps were searched again on PET-MAD alone, about three times as hard and from another seed. In rev-vdW-DF2 its top was over 0.1 eV lower (about 14% of a typical barrier) in 24, and that much higher in 11. Only 10 of the lower ones were converged saddles that lead to the products, and those were at most 0.5 eV lower.", "As a test of the program alone, VASP made r²SCAN+rVV10 single points on the same structures for 1099 steps of smaller fragments without spin. Its barriers differed from our DFT code's by a mean 0.004 eV (0.6% of their mean size), and by at most 0.03."], "outcome": "The top is a saddle that was converged on DFT's forces, with a negative curvature along its mode. DFT relaxations from its two sides gave the structures before and after it. Those could stop at 0.05 eV/Å, so either may be a shelf and no true minimum.", "top_above_the_reactants_eV": {"rev-vdW-DF2": 0.42, "r²SCAN+rVV10": 0.57, "optB88-vdW": 0.39, "RPBE": 0.31, "range": "0.26 eV, 62% of their mean size (0.18 eV without RPBE)"}, "reaction_energy_eV": {"rev-vdW-DF2": -0.3, "r²SCAN+rVV10": -0.3, "optB88-vdW": -0.26, "RPBE": -0.58, "range": "0.32 eV, 89% of their mean size (0.04 eV without RPBE)", "signs": "agree"}, "rates": {"about": "By transition-state theory, at kT/h over the highest in free energy of the top and the two sides, with no tunnelling, diffusion or count of equivalent paths. Where two fragments meet, a constant is per site, and is to be multiplied by both coverages. The adsorbate's atoms vibrate harmonically on a rigid slab, with imaginary modes and those under 50 cm⁻¹ raised to that, which understates the entropy of what is loosely bound.", "°C": [200, 300, 400], "forward": {"rev-vdW-DF2_zero_point_change_to_the_top_eV": -0.01, "rev-vdW-DF2_prefactor_over_the_top_at_300_°C_per_s": "3.6e+12", "log10_rate_constant_per_s": {"rev-vdW-DF2": [8.2, 9.0, 9.5], "r²SCAN+rVV10": [6.6, 7.6, 8.4], "optB88-vdW": [8.4, 9.1, 9.7], "RPBE": [9.3, 9.9, 10.3], "range": [2.7, 2.3, 1.9], "range_without_RPBE": [1.8, 1.5, 1.3]}}, "backward": {"rev-vdW-DF2_zero_point_change_to_the_top_eV": -0.01, "rev-vdW-DF2_prefactor_over_the_top_at_300_°C_per_s": "5.4e+12", "log10_rate_constant_per_s": {"rev-vdW-DF2": [5.1, 6.5, 7.4], "r²SCAN+rVV10": [3.5, 5.1, 6.3], "optB88-vdW": [5.8, 7.0, 7.9], "RPBE": [3.4, 5.0, 6.2], "range": [2.4, 2.0, 1.7], "range_without_RPBE": [2.3, 1.9, 1.6]}}}, "in_rev-vdW-DF2": {"apart": {"RhCl(CO)2*": "Rh to 3 Rh; C to 1 Rh (×2); Cl to 2 Rh", "Si*": "Si to 3 Rh", "Rh(CO)2*": "Rh to 3 Rh; C to 1 Rh; C to 3 Rh", "SiCl*": "Si to 3 Rh"}, "along_the_path": {"before": {"eV_against_the_top_on_the_structures_mesh": -0.04, "parting_Rh1–Cl6_Å": 2.25, "forming_Cl6–Si7_Å": 4.35, "bonded": "Rh to 3 Rh; C to 1 Rh (×2); Si to 3 Rh"}, "top": {"eV_against_the_top_on_the_structures_mesh": 0.0, "parting_Rh1–Cl6_Å": 2.34, "forming_Cl6–Si7_Å": 2.83, "bonded": "Rh to 3 Rh; C to 1 Rh (×2); Si to 3 Rh"}, "after": {"eV_against_the_top_on_the_structures_mesh": -0.39, "parting_Rh1–Cl6_Å": 4.48, "forming_Cl6–Si7_Å": 2.05, "bonded": "Rh to 3 Rh; C to 1 Rh (×2); Si to 3 Rh"}}, "at_the_top": {"bonds_to_the_slab_Å": {"Rh1–Rh(s)": [2.57, 2.69, 2.71], "C2–Rh(s)": [1.95], "C4–Rh(s)": [1.96], "Si7–Rh(s)": [2.31, 2.31, 2.33]}, "own_bonds_Å": {"Rh1–C2": 2.0, "C2–O3": 1.18, "Rh1–C4": 2.02, "C4–O5": 1.18, "Rh1–Cl6": 2.34}, "bader_charge_e": 0.36, "bader_charges_e": {"Rh1": 0.4, "C2": 0.85, "O3": -1.08, "C4": 0.82, "O5": -1.07, "Cl6": -0.46, "Si7": 0.9}, "work_function_eV": {"clean": 5.43, "with_it": 5.83}, "d_band_centre_of_the_bonded_atoms_when_clean_eV": -1.77, "largest_move_of_a_slab_atom_Å": 0.21, "wavenumbers_cm-1": "32i 48 51 76 91 103 156 183 208 214 217 281 323 372 394 401 406 437 477 1796 1821", "structure_Å": "Rh1 0.00 0.00 2.20; C2 -0.82 -1.82 2.00; O3 -1.30 -2.48 2.85; C4 -1.78 0.96 2.15; O5 -2.43 1.36 3.05; Cl6 1.89 -0.86 3.27; Si7 2.41 -3.16 1.71; Rh(s) -1.66 0.77 0.20; Rh(s) -0.33 -1.66 0.11; Rh(s) 1.10 0.74 -0.01; Rh(s) 1.00 -3.99 0.07; Rh(s) 3.83 -3.97 0.07; Rh(s) 2.42 -1.54 0.03"}}, "notes_on_the_results": {"doubts": ["Rh(CO)2* has a ligand that touches its Rh only by another atom than the usual C, which is 2.59 Å away."]}, "run_times": ["a search for a fragment's poses with the learned potential PET-MAD (70 atoms): 605 s on 16 vCPUs (AMD EPYC).", "a search for a step's saddles with the learned potential PET-MAD (71 atoms): 1,047 s on 16 vCPUs (AMD EPYC).", "rev-vdW-DF2 search for a saddle and its ends in our DFT code, with the learned potential PET-MAD choosing the steps, 2 runs (71 atoms): 416 to 899 s each on 16 vCPUs (AMD EPYC, Intel Xeon).", "rev-vdW-DF2 relaxation of a slab in our DFT code (64 atoms): 27 s on 16 vCPUs (AMD EPYC).", "rev-vdW-DF2 single point on a slab in our DFT code, with a search for lower electronic states, 3 runs (64 to 71 atoms): 18 to 449 s each on 16 vCPUs (AMD EPYC).", "r²SCAN+rVV10 single point on a slab in our DFT code, with a search for lower electronic states, 2 runs (64 to 71 atoms): 101 to 147 s each on 16 vCPUs (AMD EPYC).", "optB88-vdW single point on a slab in our DFT code, with a search for lower electronic states, 2 runs (64 to 71 atoms): 40 to 82 s each on 16 vCPUs (AMD EPYC).", "RPBE single point on a slab in our DFT code, with a search for lower electronic states, 2 runs (64 to 71 atoms): 29 to 44 s each on 16 vCPUs (AMD EPYC).", "searches for saddles and their ends with a learned potential, and not DFT (71 atoms): 19 s on one shared H100.", "rev-vdW-DF2 force constants of an adsorbate by finite differences in our DFT code, 2 runs (71 atoms): 252 to 1,222 s each on 16 vCPUs (AMD EPYC, Intel Xeon)."]}